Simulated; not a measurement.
{"material": "amorphous Si₀.₆Ga₀.₄O₁.₈ on Si", "family": "amorphous insulators on silicon, germanium and other cubic channels", "design": {"channel": "Si", "host": "Si", "guest": "Ga", "share": 0.4, "nitrogen": 0}, "what": "one periodic stack of amorphous Si₀.₆Ga₀.₄O₁.₈ and Si(001), with two interfaces", "formula": "Ga18O97Si115", "method": "A stack is periodic, with two abrupt interfaces on Si(001), and has no native oxide, interlayer, hydrogen or fixed charge. The insulator has just enough extra anions to take the electrons of the faces' cut bonds. The insulator was melted and quenched between the faces by the learned potential PET-MAD, with every mass set to 25 u, under restraints that keep the channel whole, its back bonds free of anions, the anions apart and the film unpolarised. Then r²SCAN relaxed it for up to about eight steps at one k-point, with the channel's inner planes held, and lined up the two sides by the potentials at their atoms. The insulator's edges are medians over 6 cells of the glass alone, which PET-MAD quenched and r²SCAN relaxed. They are from PBE0 with 1/ε∞ of exact exchange, in one snapshot of PET-MAD's zero-point and 300 K vibrations. The channel's edges are HSE06's at r²SCAN's lattice, with the valence edge raised as spin–orbit coupling raises r²SCAN's. The code is our DFT code, but for the channel's lattice and spin–orbit shift and the glass's ε∞, which are VASP's.", "check_against_measurements": {"summary": "This method failed its check, against internal photoemission from one group on 12 channels and photoemission from seven groups on silicon. Between channels, a change in the insulator's conduction edge over the channel's valence edge was 0.68 eV off (root mean square), where 0.5 was allowed and predicting no change gives 0.70. A change of insulator was 0.69 eV off for electrons, against 0.64, and 0.87 for holes, against 0.92. Without silica, both were about twice as far off as predicting no change. Against internal photoemission, the conduction edges of insulators other than silica lay 0.5 eV too low on silicon, on average, and 0.5 eV too high on germanium. Barriers for holes were 0.7 eV too high on average, and Al₂O₃'s and HfO₂'s on silicon 0.9 to 2.3 eV too high. Nine of the alloy channels weren't compared, SiGe among them. The channel's gap, which the barrier for electrons subtracts, is unchecked, as are the density, the permittivity and the bonds.", "properties": {}}, "caveats": ["The potential feels no long-range field, and it sets where the ions near the interface end up, and so the interface's dipole. Melting eight pairs again in r²SCAN moved their mean barriers by up to 0.7 eV, and the standard errors leave that out.", "A stack has a gap if r²SCAN gives it over 0.3 eV at its one k-point. The others are averaged in, and the mean is unsound if they are the majority.", "By our own rule, a cell is partly crystallised if its cations' strongest Bragg peak is over half a perfect crystal's. Glassy ones have 0.15 to 0.4 of it, and some lie between.", "The hybrid's gaps of these glasses can miss those of real films by about 2 eV either way. Silica's is 9.9 eV against a measured 8.9 (Afanas'ev and Stesmans, 2000)."], "against_photoemission": "This very pair wasn't compared. In the check's Si₀.₆Hf₀.₄O₂ on Si, the insulator's conduction edge over the channel's valence edge is 0.28 eV above one group's measured value, and the barrier for holes is 1.22 eV above one group's measured value. In the check's SiO₂ on Si, the insulator's conduction edge over the channel's valence edge is 0.11 eV below the median of 3 series of measurements (whose values span 0.2 eV), and the barrier for holes is 1.13 eV above the median of 5 series of measurements (whose values span 0.5 eV). This design may miss by another amount.", "this_stack": {"electron_barrier_ev": 0.983, "hole_barrier_ev": 5.214, "r2scan_gap_at_one_k_point_ev": 0.087}, "mean_of_all_stacks": {"electron_barrier_ev": 1.903, "hole_barrier_ev": 4.294, "percent_with_a_gap": 50.0}, "partly_crystallised": false, "strongest_bragg_peak_of_the_cations": 0.171, "mean_atom_of_the_channel_faces": {"bonds_to_insulator_anions": 2.125, "bonds_to_insulator_cations": 0.0, "bonds_along_the_face": 0.0, "share_with_under_four_bonds": 0.0}, "largest_force_left_ev_angstrom": 0.099, "quench_ps": 14.1, "structure_from_learned_potential": {"lattice_angstrom": [[10.88, 0.0, 0.0], [0.0, 10.88, 0.0], [0.0, 0.0, 32.483]], "sites_fractional": [["Si", 0.9903, 0.9763, 0.4162], ["Si", 0.2839, 0.2634, 0.4178], ["Si", 0.0508, 0.4707, 0.4295], ["Si", 0.1978, 0.7211, 0.4203], ["Si", 0.5195, 0.9913, 0.4242], ["Si", 0.8077, 0.3169, 0.4154], ["Si", 0.4801, 0.4782, 0.4165], ["Si", 0.7721, 0.7773, 0.4186], ["Si", 0.1434, 0.3673, 0.3752], ["Si", 0.385, 0.111, 0.3812], ["Si", 0.1248, 0.8699, 0.374], ["Si", 0.3647, 0.6266, 0.3807], ["Si", 0.6315, 0.3786, 0.3771], ["Si", 0.8868, 0.1381, 0.3798], ["Si", 0.6273, 0.8722, 0.3756], ["Si", 0.8572, 0.6401, 0.3722], ["Si", 0.0069, 0.2516, 0.3347], ["Si", 0.2536, 0.0001, 0.3361], ["Si", 0.9982, 0.7492, 0.3332], ["Si", 0.2537, 0.5036, 0.3344], ["Si", 0.5036, 0.2452, 0.3371], ["Si", 0.7541, 0.0081, 0.3368], ["Si", 0.4955, 0.7471, 0.3367], ["Si", 0.7469, 0.5011, 0.3334], ["Si", 0.125, 0.125, 0.2931], ["Si", 0.375, 0.375, 0.2931], ["Si", 0.125, 0.625, 0.2931], ["Si", 0.375, 0.875, 0.2931], ["Si", 0.625, 0.125, 0.2931], ["Si", 0.875, 0.375, 0.2931], ["Si", 0.625, 0.625, 0.2931], ["Si", 0.875, 0.875, 0.2931], ["Si", 0.0, 0.0, 0.2512], ["Si", 0.25, 0.25, 0.2512], ["Si", 0.0, 0.5, 0.2512], ["Si", 0.25, 0.75, 0.2512], ["Si", 0.5, 0.0, 0.2512], ["Si", 0.75, 0.25, 0.2512], ["Si", 0.5, 0.5, 0.2512], ["Si", 0.75, 0.75, 0.2512], ["Si", 0.125, 0.375, 0.2093], ["Si", 0.375, 0.125, 0.2093], ["Si", 0.125, 0.875, 0.2093], ["Si", 0.375, 0.625, 0.2093], ["Si", 0.625, 0.375, 0.2093], ["Si", 0.875, 0.125, 0.2093], ["Si", 0.625, 0.875, 0.2093], ["Si", 0.875, 0.625, 0.2093], ["Si", 0.0, 0.25, 0.1675], ["Si", 0.25, 0.0, 0.1675], ["Si", 0.0, 0.75, 0.1675], ["Si", 0.25, 0.5, 0.1675], ["Si", 0.5, 0.25, 0.1675], ["Si", 0.75, 0.0, 0.1675], ["Si", 0.5, 0.75, 0.1675], ["Si", 0.75, 0.5, 0.1675], ["Si", 0.125, 0.125, 0.1256], ["Si", 0.375, 0.375, 0.1256], ["Si", 0.125, 0.625, 0.1256], ["Si", 0.375, 0.875, 0.1256], ["Si", 0.625, 0.125, 0.1256], ["Si", 0.875, 0.375, 0.1256], ["Si", 0.625, 0.625, 0.1256], ["Si", 0.875, 0.875, 0.1256], ["Si", 0.9998, 0.9988, 0.0829], ["Si", 0.2499, 0.2524, 0.0829], ["Si", 0.9924, 0.509, 0.0835], ["Si", 0.2482, 0.7451, 0.0844], ["Si", 0.4962, 0.0061, 0.0837], ["Si", 0.7507, 0.2501, 0.0835], ["Si", 0.4964, 0.4993, 0.0825], ["Si", 0.7494, 0.7505, 0.0824], ["Si", 0.1143, 0.3757, 0.0465], ["Si", 0.3739, 0.1317, 0.039], ["Si", 0.1192, 0.8628, 0.0429], ["Si", 0.3608, 0.613, 0.0403], ["Si", 0.6205, 0.3724, 0.0417], ["Si", 0.8807, 0.1292, 0.0409], ["Si", 0.6225, 0.8791, 0.0433], ["Si", 0.8696, 0.6303, 0.0369], ["Si", 0.978, 0.2854, 0.9998], ["Si", 0.2573, 0.9802, 0.0056], ["Si", 0.0268, 0.7209, 0.9945], ["Si", 0.2482, 0.5337, 0.9794], ["Si", 0.5284, 0.229, 0.9958], ["Si", 0.7351, 0.0198, 0.0022], ["Si", 0.4647, 0.7773, 0.0073], ["Si", 0.757, 0.4793, 0.9997], ["O", 0.1558, 0.1495, 0.6081], ["Si", 0.0517, 0.2284, 0.7382], ["Si", 0.5957, 0.3155, 0.6819], ["Si", 0.8197, 0.9081, 0.8292], ["O", 0.4549, 0.3347, 0.6645], ["O", 0.7714, 0.383, 0.8153], ["O", 0.3631, 0.8798, 0.9927], ["O", 0.5201, 0.1851, 0.8099], ["Ga", 0.037, 0.9382, 0.7585], ["Ga", 0.1319, 0.8752, 0.5012], ["O", 0.9034, 0.4352, 0.4233], ["O", 0.8065, 0.7684, 0.6607], ["O", 0.8079, 0.1493, 0.6375], ["O", 0.1019, 0.427, 0.4743], ["O", 0.1872, 0.0321, 0.9652], ["Ga", 0.1226, 0.4653, 0.7019], ["O", 0.7094, 0.0121, 0.8255], ["O", 0.7285, 0.2807, 0.5732], ["O", 0.9228, 0.42, 0.8742], ["O", 0.7987, 0.054, 0.4953], ["O", 0.0425, 0.6261, 0.6047], ["O", 0.5134, 0.2753, 0.9478], ["O", 0.3748, 0.7844, 0.6572], ["O", 0.6091, 0.0172, 0.6286], ["O", 0.6219, 0.3949, 0.7227], ["O", 0.4755, 0.9108, 0.4664], ["Si", 0.4276, 0.6755, 0.9238], ["O", 0.7571, 0.9798, 0.6947], ["O", 0.6934, 0.5048, 0.9552], ["Ga", 0.0189, 0.8147, 0.8979], ["O", 0.1945, 0.8644, 0.763], ["O", 0.9358, 0.284, 0.764], ["Ga", 0.1464, 0.0173, 0.5769], ["O", 0.3597, 0.5501, 0.6709], ["Si", 0.8272, 0.8502, 0.7015], ["O", 0.1534, 0.3424, 0.7432], ["Ga", 0.2534, 0.7118, 0.7583], ["O", 0.5309, 0.5923, 0.902], ["O", 0.3311, 0.4368, 0.5992], ["O", 0.7989, 0.9714, 0.9612], ["O", 0.6286, 0.1199, 0.991], ["O", 0.2536, 0.9837, 0.5274], ["O", 0.3905, 0.4881, 0.5212], ["O", 0.387, 0.3669, 0.4307], ["O", 0.7729, 0.2722, 0.4614], ["O", 0.2999, 0.3238, 0.8106], ["Si", 0.7034, 0.6841, 0.6374], ["Si", 0.7777, 0.417, 0.8655], ["O", 0.0217, 0.214, 0.6903], ["O", 0.8786, 0.8794, 0.4232], ["O", 0.2336, 0.3179, 0.5355], ["Si", 0.5759, 0.0696, 0.8379], ["O", 0.8652, 0.5778, 0.7727], ["O", 0.586, 0.1278, 0.884], ["O", 0.5299, 0.6836, 0.5212], ["O", 0.3813, 0.7799, 0.8918], ["Ga", 0.2169, 0.4526, 0.7873], ["O", 0.5388, 0.5376, 0.4577], ["Ga", 0.6618, 0.4252, 0.7741], ["O", 0.2415, 0.3871, 0.9656], ["O", 0.8624, 0.8906, 0.8782], ["O", 0.4189, 0.6908, 0.7324], ["O", 0.5793, 0.9021, 0.9088], ["Si", 0.3433, 0.4189, 0.6476], ["Si", 0.7017, 0.15, 0.4772], ["O", 0.0225, 0.2289, 0.5116], ["Si", 0.6985, 0.0749, 0.6623], ["Si", 0.7648, 0.6861, 0.7768], ["Ga", 0.604, 0.8088, 0.4953], ["Ga", 0.7385, 0.8786, 0.9205], ["Ga", 0.2981, 0.0323, 0.7531], ["O", 0.7229, 0.7482, 0.4641], ["O", 0.1414, 0.4289, 0.8965], ["O", 0.2044, 0.193, 0.9066], ["Ga", 0.0724, 0.2546, 0.6395], ["O", 0.0228, 0.9713, 0.5425], ["O", 0.9378, 0.9402, 0.8028], ["O", 0.8632, 0.3767, 0.9912], ["O", 0.3545, 0.0129, 0.9073], ["O", 0.7007, 0.3243, 0.8936], ["O", 0.636, 0.6031, 0.7786], ["Ga", 0.9583, 0.0793, 0.5053], ["O", 0.7761, 0.5661, 0.6214], ["O", 0.2256, 0.7936, 0.4623], ["O", 0.7323, 0.5538, 0.8728], ["O", 0.6038, 0.2008, 0.51], ["O", 0.0477, 0.9924, 0.4633], ["O", 0.1002, 0.7401, 0.5338], ["Ga", 0.4698, 0.5945, 0.7815], ["Si", 0.1579, 0.317, 0.9297], ["Si", 0.1322, 0.712, 0.5801], ["O", 0.7469, 0.7179, 0.9307], ["O", 0.2179, 0.2204, 0.4608], ["O", 0.9974, 0.7892, 0.9525], ["Si", 0.5647, 0.2649, 0.9014], ["O", 0.3092, 0.6018, 0.9397], ["O", 0.318, 0.6104, 0.8025], ["Si", 0.3184, 0.8042, 0.6113], ["O", 0.6176, 0.1707, 0.69], ["O", 0.9325, 0.3484, 0.6178], ["O", 0.4726, 0.293, 0.5629], ["O", 0.6455, 0.754, 0.5988], ["Si", 0.5232, 0.5424, 0.5073], ["O", 0.2022, 0.374, 0.66], ["O", 0.5062, 0.4254, 0.7976], ["O", 0.977, 0.5124, 0.6854], ["O", 0.6234, 0.0899, 0.4397], ["O", 0.1218, 0.9487, 0.8913], ["O", 0.1818, 0.5679, 0.7423], ["O", 0.694, 0.3578, 0.6474], ["O", 0.0844, 0.6175, 0.4262], ["Si", 0.0451, 0.508, 0.8694], ["O", 0.5068, 0.7197, 0.9637], ["Si", 0.3551, 0.3824, 0.554], ["O", 0.9684, 0.872, 0.7131], ["Si", 0.2105, 0.0426, 0.9157], ["O", 0.4085, 0.8934, 0.5855], ["Ga", 0.9335, 0.5309, 0.6327], ["O", 0.5847, 0.6566, 0.6698], ["O", 0.6246, 0.4477, 0.5267], ["O", 0.0367, 0.6531, 0.8764], ["Si", 0.4419, 0.6704, 0.6817], ["Si", 0.4481, 0.9139, 0.8877], ["O", 0.4737, 0.9596, 0.8398], ["O", 0.0365, 0.2686, 0.9541], ["O", 0.1053, 0.097, 0.7557], ["O", 0.7658, 0.7723, 0.8171], ["Ga", 0.5828, 0.9018, 0.5916], ["Ga", 0.9289, 0.4308, 0.789], ["O", 0.1137, 0.5977, 0.986], ["Si", 0.6748, 0.5995, 0.9168], ["Si", 0.1429, 0.298, 0.4962], ["Ga", 0.4128, 0.9466, 0.5236], ["O", 0.5802, 0.936, 0.5347], ["O", 0.1735, 0.8603, 0.6053], ["O", 0.0719, 0.4772, 0.8187], ["O", 0.7566, 0.7762, 0.7381], ["Si", 0.4408, 0.3099, 0.8229], ["O", 0.4638, 0.3308, 0.8717], ["Si", 0.7916, 0.2865, 0.6183], ["Si", 0.6108, 0.3085, 0.5443], ["O", 0.2786, 0.677, 0.589]]}, "structure_after_r2scan": {"lattice_angstrom": [[10.88, 0.0, 0.0], [0.0, 10.88, 0.0], [0.0, 0.0, 32.483]], "sites_fractional": [["Si", 0.989, 0.9732, 0.417], ["Si", 0.2832, 0.2603, 0.4168], ["Si", 0.0539, 0.4655, 0.4298], ["Si", 0.1988, 0.718, 0.4209], ["Si", 0.5196, 0.9921, 0.4239], ["Si", 0.8086, 0.3127, 0.4161], ["Si", 0.4784, 0.4743, 0.4173], ["Si", 0.772, 0.775, 0.4175], ["Si", 0.1437, 0.3656, 0.3745], ["Si", 0.3851, 0.1092, 0.3804], ["Si", 0.125, 0.868, 0.3749], ["Si", 0.3657, 0.6247, 0.3817], ["Si", 0.6325, 0.3778, 0.378], ["Si", 0.8877, 0.1363, 0.3805], ["Si", 0.6267, 0.8724, 0.3756], ["Si", 0.8607, 0.6356, 0.3727], ["Si", 0.0059, 0.2507, 0.3346], ["Si", 0.2523, 0.9981, 0.3359], ["Si", 0.9984, 0.7485, 0.3336], ["Si", 0.2539, 0.504, 0.3346], ["Si", 0.5045, 0.2457, 0.3371], ["Si", 0.7546, 0.0078, 0.3369], ["Si", 0.4947, 0.7463, 0.3368], ["Si", 0.7471, 0.5001, 0.3338], ["Si", 0.125, 0.125, 0.2931], ["Si", 0.375, 0.375, 0.2931], ["Si", 0.125, 0.625, 0.2931], ["Si", 0.375, 0.875, 0.2931], ["Si", 0.625, 0.125, 0.2931], ["Si", 0.875, 0.375, 0.2931], ["Si", 0.625, 0.625, 0.2931], ["Si", 0.875, 0.875, 0.2931], ["Si", 0.0, 0.0, 0.2512], ["Si", 0.25, 0.25, 0.2512], ["Si", 0.0, 0.5, 0.2512], ["Si", 0.25, 0.75, 0.2512], ["Si", 0.5, 0.0, 0.2512], ["Si", 0.75, 0.25, 0.2512], ["Si", 0.5, 0.5, 0.2512], ["Si", 0.75, 0.75, 0.2512], ["Si", 0.125, 0.375, 0.2093], ["Si", 0.375, 0.125, 0.2093], ["Si", 0.125, 0.875, 0.2093], ["Si", 0.375, 0.625, 0.2093], ["Si", 0.625, 0.375, 0.2093], ["Si", 0.875, 0.125, 0.2093], ["Si", 0.625, 0.875, 0.2093], ["Si", 0.875, 0.625, 0.2093], ["Si", 0.0, 0.25, 0.1675], ["Si", 0.25, 0.0, 0.1675], ["Si", 0.0, 0.75, 0.1675], ["Si", 0.25, 0.5, 0.1675], ["Si", 0.5, 0.25, 0.1675], ["Si", 0.75, 0.0, 0.1675], ["Si", 0.5, 0.75, 0.1675], ["Si", 0.75, 0.5, 0.1675], ["Si", 0.125, 0.125, 0.1256], ["Si", 0.375, 0.375, 0.1256], ["Si", 0.125, 0.625, 0.1256], ["Si", 0.375, 0.875, 0.1256], ["Si", 0.625, 0.125, 0.1256], ["Si", 0.875, 0.375, 0.1256], ["Si", 0.625, 0.625, 0.1256], ["Si", 0.875, 0.875, 0.1256], ["Si", 0.0002, 0.9985, 0.0831], ["Si", 0.2469, 0.255, 0.0829], ["Si", 0.9959, 0.5055, 0.0834], ["Si", 0.249, 0.7451, 0.0846], ["Si", 0.4971, 0.0059, 0.0837], ["Si", 0.752, 0.2489, 0.0839], ["Si", 0.4969, 0.4999, 0.083], ["Si", 0.7498, 0.7506, 0.0829], ["Si", 0.1305, 0.3911, 0.043], ["Si", 0.3729, 0.1334, 0.0398], ["Si", 0.1201, 0.8634, 0.0431], ["Si", 0.365, 0.6167, 0.0409], ["Si", 0.6217, 0.3723, 0.0426], ["Si", 0.8839, 0.1309, 0.041], ["Si", 0.626, 0.8805, 0.0434], ["Si", 0.8714, 0.6296, 0.0382], ["Si", 0.9836, 0.2899, 0.0025], ["Si", 0.2601, 0.9797, 0.0065], ["Si", 0.0261, 0.7214, 0.9957], ["Si", 0.2432, 0.5245, 0.9849], ["Si", 0.5296, 0.2277, 0.9978], ["Si", 0.738, 0.0221, 0.0032], ["Si", 0.4678, 0.7795, 0.0085], ["Si", 0.7606, 0.4777, 0.0015], ["O", 0.1455, 0.1353, 0.6131], ["Si", 0.0483, 0.2243, 0.7435], ["Si", 0.5875, 0.3017, 0.6824], ["Si", 0.8149, 0.9026, 0.8303], ["O", 0.4469, 0.3208, 0.6651], ["O", 0.7552, 0.3739, 0.8167], ["O", 0.3668, 0.8817, 0.9927], ["O", 0.5185, 0.1817, 0.8114], ["Ga", 0.0344, 0.9307, 0.7588], ["Ga", 0.1292, 0.8699, 0.502], ["O", 0.9062, 0.4291, 0.4242], ["O", 0.8047, 0.7632, 0.6606], ["O", 0.8042, 0.1424, 0.6381], ["O", 0.1046, 0.4196, 0.4747], ["O", 0.1891, 0.0298, 0.9658], ["Ga", 0.1176, 0.4571, 0.7058], ["O", 0.707, 0.0088, 0.8262], ["O", 0.7335, 0.2844, 0.5743], ["O", 0.9209, 0.4208, 0.8648], ["O", 0.7965, 0.0534, 0.4979], ["O", 0.0427, 0.6179, 0.6059], ["O", 0.513, 0.2747, 0.9494], ["O", 0.3752, 0.7747, 0.6575], ["O", 0.6131, 0.0004, 0.6283], ["O", 0.6118, 0.3786, 0.7237], ["O", 0.4726, 0.9089, 0.4657], ["Si", 0.4247, 0.6702, 0.927], ["O", 0.7565, 0.9715, 0.6958], ["O", 0.6916, 0.5036, 0.9576], ["Ga", 0.0174, 0.8159, 0.9001], ["O", 0.1932, 0.8584, 0.7633], ["O", 0.9382, 0.2797, 0.7717], ["Ga", 0.1431, 0.0093, 0.5787], ["O", 0.361, 0.5401, 0.6707], ["Si", 0.8293, 0.8425, 0.7018], ["O", 0.1523, 0.336, 0.7468], ["Ga", 0.2545, 0.7064, 0.7598], ["O", 0.5289, 0.5895, 0.904], ["O", 0.315, 0.4203, 0.6008], ["O", 0.7985, 0.9742, 0.9612], ["O", 0.63, 0.1199, 0.991], ["O", 0.2519, 0.9762, 0.5295], ["O", 0.3898, 0.4894, 0.5255], ["O", 0.384, 0.364, 0.4315], ["O", 0.774, 0.2697, 0.4625], ["O", 0.3003, 0.3197, 0.8136], ["Si", 0.7025, 0.6755, 0.6384], ["Si", 0.7708, 0.413, 0.8662], ["O", 0.0113, 0.2146, 0.6957], ["O", 0.8771, 0.8775, 0.4251], ["O", 0.2441, 0.305, 0.5335], ["Si", 0.5741, 0.066, 0.8398], ["O", 0.869, 0.5704, 0.7791], ["O", 0.5857, 0.1266, 0.8852], ["O", 0.5238, 0.6865, 0.5204], ["O", 0.3799, 0.775, 0.8942], ["Ga", 0.2216, 0.4486, 0.7895], ["O", 0.5328, 0.532, 0.4595], ["Ga", 0.657, 0.4164, 0.774], ["O", 0.2501, 0.3824, 0.9637], ["O", 0.8607, 0.8871, 0.8786], ["O", 0.4193, 0.683, 0.7324], ["O", 0.5814, 0.8998, 0.9075], ["Si", 0.3358, 0.4075, 0.6492], ["Si", 0.701, 0.15, 0.4791], ["O", 0.0282, 0.2211, 0.5132], ["Si", 0.6969, 0.0632, 0.6625], ["Si", 0.7679, 0.6783, 0.7789], ["Ga", 0.6015, 0.8069, 0.4928], ["Ga", 0.7384, 0.876, 0.9224], ["Ga", 0.2933, 0.0292, 0.7607], ["O", 0.7197, 0.7416, 0.4627], ["O", 0.1305, 0.4242, 0.8984], ["O", 0.2033, 0.1902, 0.9064], ["Ga", 0.0668, 0.2441, 0.6444], ["O", 0.0203, 0.9659, 0.5441], ["O", 0.931, 0.929, 0.8018], ["O", 0.8685, 0.3796, 0.9905], ["O", 0.3544, 0.0097, 0.9076], ["O", 0.7073, 0.3185, 0.897], ["O", 0.6386, 0.5948, 0.7768], ["Ga", 0.9574, 0.0746, 0.5066], ["O", 0.7762, 0.5563, 0.6238], ["O", 0.2253, 0.789, 0.4637], ["O", 0.7305, 0.5494, 0.8754], ["O", 0.6055, 0.2048, 0.5121], ["O", 0.0455, 0.9881, 0.4646], ["O", 0.0985, 0.7353, 0.5351], ["Ga", 0.4729, 0.5922, 0.7825], ["Si", 0.159, 0.3128, 0.9312], ["Si", 0.1319, 0.7039, 0.581], ["O", 0.748, 0.7154, 0.9315], ["O", 0.216, 0.212, 0.4591], ["O", 0.992, 0.7932, 0.9542], ["Si", 0.5679, 0.2629, 0.9038], ["O", 0.3103, 0.5967, 0.9448], ["O", 0.3227, 0.6123, 0.8039], ["Si", 0.319, 0.7948, 0.6117], ["O", 0.6107, 0.1566, 0.6891], ["O", 0.9305, 0.3419, 0.6222], ["O", 0.4786, 0.2973, 0.5665], ["O", 0.6431, 0.7405, 0.5989], ["Si", 0.5199, 0.5431, 0.5089], ["O", 0.1965, 0.3643, 0.6639], ["O", 0.5012, 0.4228, 0.7973], ["O", 0.9774, 0.5145, 0.6879], ["O", 0.6199, 0.0899, 0.4424], ["O", 0.1214, 0.9473, 0.8917], ["O", 0.1901, 0.5599, 0.7434], ["O", 0.6867, 0.3477, 0.6488], ["O", 0.087, 0.613, 0.4275], ["Si", 0.0476, 0.5106, 0.8702], ["O", 0.5099, 0.7217, 0.9646], ["Si", 0.3556, 0.3768, 0.5556], ["O", 0.9711, 0.8696, 0.7117], ["Si", 0.2107, 0.0409, 0.9165], ["O", 0.4089, 0.8832, 0.5856], ["Ga", 0.9343, 0.5252, 0.635], ["O", 0.5852, 0.6479, 0.6708], ["O", 0.6249, 0.4527, 0.5288], ["O", 0.0342, 0.6539, 0.8783], ["Si", 0.4418, 0.6606, 0.6821], ["Si", 0.447, 0.9082, 0.889], ["O", 0.4711, 0.9562, 0.8407], ["O", 0.0398, 0.2641, 0.9564], ["O", 0.103, 0.0904, 0.7584], ["O", 0.7558, 0.7683, 0.818], ["Ga", 0.5835, 0.8889, 0.5902], ["Ga", 0.9282, 0.4237, 0.7989], ["O", 0.1116, 0.6015, 0.984], ["Si", 0.6718, 0.5976, 0.9194], ["Si", 0.1467, 0.2896, 0.4957], ["Ga", 0.4103, 0.9375, 0.5232], ["O", 0.5782, 0.9297, 0.5341], ["O", 0.1739, 0.8508, 0.6065], ["O", 0.0829, 0.4852, 0.8202], ["O", 0.7676, 0.7643, 0.7389], ["Si", 0.4425, 0.3077, 0.8249], ["O", 0.4736, 0.3335, 0.8726], ["Si", 0.7894, 0.2816, 0.6204], ["Si", 0.6144, 0.3129, 0.546], ["O", 0.2783, 0.6677, 0.5895]]}, "definitions": "The barrier for holes is the channel's valence edge less the insulator's, and that for electrons is the insulator's conduction edge less the channel's. By our own rule, the glass's valence edge passes over one filled level for every 20 anions, which in oxides usually puts it 0.2 to 0.7 eV under the highest, and with nitrogen can put it further. Its conduction edge passes over up to as many empty levels that are spread over fewer than ten atoms.", "run_times": ["r²SCAN and HSE06 on the channel's crystal in our DFT code (8 atoms): 26 s on 16 vCPUs (Intel Xeon).", "melt, quench and vibrations of the glass with PET-MAD, 6 runs (112 atoms): 2,393 to 4,398 s each on 4 vCPUs (AMD EPYC).", "r²SCAN relaxation of the glass in our DFT code, 6 runs (112 atoms): 117 to 2,294 s each on 16 vCPUs (AMD EPYC, Intel Xeon).", "levels of the glass in our DFT code, once with HSE06 and twice with dielectric-dependent PBE0, 6 runs (112 atoms): 257 to 358 s each on 16 vCPUs (AMD EPYC).", "melt and quench of the insulator on the channel with PET-MAD, 10 runs (230 atoms): 650 to 1,259 s each on 16 vCPUs (AMD EPYC, Intel Xeon).", "r²SCAN relaxation of the stack in our DFT code, 10 runs (230 atoms): 175 to 527 s each on 16 vCPUs (AMD EPYC, Intel Xeon)."]}